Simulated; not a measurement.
{"formula": "CuMg2(AsO4)2", "space_group": "P-1", "property": "band gap", "method": {"name": "HSE06, without phonons or spin–orbit coupling", "program": "dft", "known_error": "In our tests on nine magnetic oxides of copper, HSE06's gap was always wider than the measured one, by 1.4 eV on average."}, "notes": ["Whether the gap is direct is judged in the zone of the magnetic cell, which is twice as large as the crystal's primitive cell and folds its bands.", "Excitations within a partly filled d shell can absorb light far below this gap.", "The remaining notes are on the crystal's structure and ground state.", "r²SCAN can choose the wrong magnetic order, or give one to a crystal that really has none."], "structure": {"cell": {"a": 5.06, "b": 5.334, "c": 6.621, "alpha": 69.42, "beta": 87.14, "gamma": 68.8}, "sites": [["Cu", "1a", 0, 0, 0], ["Mg", "2i", 0.2729, 0.232, 0.3127], ["As", "2i", 0.3658, 0.3594, 0.7744], ["O", "2i", 0.1359, 0.6929, 0.6535], ["O", "2i", 0.2358, 0.2054, 0.0102], ["O", "2i", 0.3138, 0.6296, 0.1664], ["O", "2i", 0.4073, 0.1576, 0.6198]], "relaxed_in": "r²SCAN", "starting_structure": "a calculated one from the Open Quantum Materials Database"}, "values": {"band_gap_eV": 4.29, "gap_type": "direct", "least_direct_gap_eV": 4.29, "sizes_of_the_largest_moments_within_atomic_spheres_μB": {"Cu": 0.76}}, "ground_state": {"method": "r²SCAN", "program": "dft", "energy_above_hull_meV_per_atom": 0, "band_gap_eV": 1.94, "magnetic_order": "antiferromagnetic"}, "run_times": {"this_property": ["HSE06 single point with band energies (26 atoms, 24 k-points, bands at 6 k-points, spin-polarised): 83 s on 16 vCPUs (AMD EPYC)."]}}